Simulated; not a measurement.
{"formula": "BaCa3Ga2", "space_group": "Cmmm", "property": "a calculation that gave no result", "of": {"calculation": "magnetocrystalline anisotropy", "settings": {"functional": "r2SCAN", "self-consistent": false}}, "method": {"name": "magnetocrystalline anisotropy, for the crystal as relaxed in r²SCAN", "program": "dft"}, "caution": "The crystal's structure or ground state is in some doubt; see the notes after the results.", "structure": {"cell": {"a": 8.347, "b": 12.425, "c": 4.227}, "sites": [["Ba", "2a", 0, 0, 0], ["Ca", "2c", 0.5, 0, 0.5], ["Ca", "4f", 0.25, 0.25, 0.5], ["Ga", "4i", 0, 0.3064, 0]], "relaxed_in": "r²SCAN", "starting_structure": "a calculated one from the Alexandria database"}, "ground_state": {"method": "r²SCAN", "program": "dft", "energy_above_hull_meV_per_atom": 157, "magnetic_order": "antiferromagnetic"}, "notes_on_the_results": {"notes": ["The anisotropy is not settled, since the spins' response to spin–orbit coupling could not be solved.", "The remaining notes are on the crystal's structure and ground state.", "The crystal's relaxation began in space group P6/mmm with 6 atoms in the primitive cell, and didn't keep that symmetry.", "DFT often gives a metal weak moments that the real one lacks, so this one's may not be real."]}, "run_times": {"this_calculation": ["r²SCAN single point with force-theorem magnetic anisotropy, stopped by an error, 2 runs (12 atoms, 135 k-points, spin-polarised): 2.2 to 2.9 min each on 16 vCPUs (AMD EPYC)."]}}